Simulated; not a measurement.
{"formula": "FrBe2F5", "space_group": "C2", "property": "refractive index and optical absorption", "method": {"name": "r²SCAN by independent particles, moved to HSE06's gap, without excitons, local fields, phonons or spin–orbit coupling", "program": "dft", "known_error": "In our tests on 54 crystals with direct gaps over 1.2 eV, it missed the refractive index measured below the gap by 3% on average, while Abbe numbers were about a quarter too high, and absorption near the edge was often only half the measured."}, "notes": ["The onsets rest on HSE06's gap, which is too narrow in such halides, and leave out excitons, which lower a real edge and so take back part of that error. In our tests on five, that gap lay from 1.5 eV under the measured edge of absorption to 0.3 above it.", "The remaining notes are on the crystal's structure and ground state.", "Nearly all the compounds of Fr from which the hull is built are copies of like elements' compounds, so a missing competing phase is likelier than usual.", "The gap of a halide in r²SCAN is typically 25 to 35% too narrow, by our tests.", "With spin–orbit coupling a gap in r²SCAN is usually too narrow, so it needn't be nearer the real one than the gap without."], "caution": "Some of these results are doubtful; see the notes after them.", "structure": {"cell": {"a": 8.484, "b": 4.617, "c": 6.676, "beta": 93.84}, "sites": [["Fr", "2a", 0, 0, 0], ["Be", "4c", 0.1664, 0.5946, 0.5785], ["F", "2b", 0, 0.7171, 0.5], ["F", "4c", 0.1647, 0.4836, 0.7883], ["F", "4c", 0.2142, 0.3561, 0.4269]], "relaxed_in": "r²SCAN", "starting_structure": "a guess, made by putting other elements into another crystal's structure, with its cell estimated from like compounds, by learned potentials and a fit to DFT's volumes"}, "values": {"refractive_index_at_long_wavelengths": 1.41, "electronic_permittivity": 2.0, "refractive_index_at_589_nm": 1.42, "birefringence_at_long_wavelengths": 0.001, "birefringence_at_589_nm": 0.001, "abbe_number": 100, "onset_of_direct_absorption_at_1_per_μm_eV": 9.03, "onset_above_band_gap_eV": 0.21, "onset_of_direct_absorption_at_10_per_μm_eV": 10.11, "direct_absorption_at_589_nm_per_μm": 0, "efficiency_of_an_ideal_solar_cell_0.5_μm_thick_by_direct_absorption_percent": 0.0}, "ground_state": {"method": "r²SCAN", "program": "dft", "energy_above_hull_meV_per_atom": 10, "magnetic_order": "none"}, "notes_on_the_results": {"notes": ["Every transition is moved up by 1.25 eV, which makes the least direct gap 8.98 eV, as in HSE06. The band gap in HSE06 is 8.82 eV, and without phonons nothing is absorbed between the two.", "The transition across r²SCAN's least direct gap, at Γ, is allowed: its Kane energy 2|p|²/m is 1.42 eV, as a mean over polarisations. Another strong transition lies only 0.03 eV higher, and isn't counted.", "Some polarisation reaches 1 per μm at 9.00 eV, and at 9.56 eV all of them do, a spread of 0.56 eV. The first polarisation lies along a and the last along c, 85° apart.", "Up to 16 eV, the mean ε₂, smoothed by 0.1 eV, has a peak of 2.6 at 14.1 eV.", "Spin–orbit coupling, which is left out, narrows the least direct gap by 0.40 eV, and may move the onsets by as much.", "The remaining notes are on the crystal's structure and ground state.", "The crystal lies 10 meV per atom above another structure of this formula, one built by analogy with a form of CsBe₂F₅, in space group P4_132."]}, "run_times": {"this_property": ["HSE06 single point with band energies (8 atoms, 48 k-points, bands at 4 k-points): 7 s on 16 vCPUs (Intel Xeon).", "r²SCAN single point with independent-particle optics, 2 runs (8 atoms, 144 k-points): 28 s (1 k-point for the optics, 22 empty bands) and 13 min (34 empty bands, k·p interpolation between the k-points) on 4 vCPUs (Intel Xeon).", "Together these used 55 vCPU-minutes."]}}